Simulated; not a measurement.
{"series": "The size of Pt on a site of Ta in metals", "what_changes": "the host", "about": "These values are gathered from the members' own records, and the series may have further members that aren't given here. A pair of members is compared in the methods that have both. The methods disagree on it if two put it in opposite orders, each by more than any stated margin, and it's otherwise too close to tell if one is within that margin. Signs are counted likewise. A percentage is null where the mean size is within the margin. Agreement between methods doesn't show that they're right.", "quantities": [{"quantity": "the relaxation volume, in Å³", "methods_and_checks": ["Plane-wave PAW DFT, from supercells' stresses, with each method on its own lattice. On about 4×4×4 k-points the main method (PBEsol, or RPBE in Fe, Co and Ni) missed 63 measured volumes of solutes and vacancies in elemental metals by just over 25% of their mean size on average, with every clear sign right, which narrowly fails a mark that was set beforehand. It was worst in iron and for both vacancies that were checked, whose contractions came out about twice the measured ones. No compound was checked. The series' departures from straight lines depend on the k-mesh, and are unsure."], "members": [{"member": "WC-type TaN", "PBEsol": 1.9, "r²SCAN": 2.2, "RPBE": 2.5}, {"member": "rock-salt TaC", "PBEsol": 0.8, "r²SCAN": 1.2, "RPBE": 1.3}], "agreement": {"margin": 0.7, "all methods": {"on_each_member's_sign": {"agree": 2, "disagree": 0}, "on_each_pair's_order": {"agree": 1, "disagree": 0}}, "r²SCAN against PBEsol": {"on_each_member's_sign": {"agree": 2, "disagree": 0}, "on_each_pair's_order": {"agree": 1, "disagree": 0}, "mean_difference": 0.35, "mean_absolute_difference_as_percent_of_the_mean_size": 25.9, "mean_absolute_difference_in_changes_between_members_as_percent_of_their_mean_size": 9.1}, "RPBE against PBEsol": {"on_each_member's_sign": {"agree": 2, "disagree": 0}, "on_each_pair's_order": {"agree": 1, "disagree": 0}, "mean_difference": 0.55, "mean_absolute_difference_as_percent_of_the_mean_size": 40.7, "mean_absolute_difference_in_changes_between_members_as_percent_of_their_mean_size": 9.1}}}]}